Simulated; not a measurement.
{"formula": "BaFe2(P2O7)2", "space_group": "C2/c", "property": "magnetic ground state among collinear orders", "method": {"name": "r²SCAN+U (U = 2.5 eV on Fe)", "program": "dft", "known_error": "On oxides and halides with a U in our tests, it told rightly whether a magnet has a net moment or is an antiferromagnet in 158 of 184, missed measured ordered moments by 0.3 μB on average, and gave an order to 10 of 11 that really have none. Its competing phases and elements may have used one too. Put on one zero, their energies agreed within 0.13 meV per atom in nine of ten, but about one magnetic run in fifty ended in another state."}, "notes": ["The moments are spins alone, and a site's is that within a sphere whose radius is about 0.4 of its atom's shortest bond.", "A label such as Fe1 counts that element's sites, in the structure's order.", "A real form can lie above another if it is made at high pressure or temperature. DFT can also misrank two forms, as r²SCAN puts rutile above anatase, and hcp Co above bcc.", "In our tests on oxides, the gap in r²SCAN with a U missed measured ones by 0.5 eV on average, and was about as often too wide as too narrow."], "caution": "Some of these results are doubtful; see the notes after them.", "structure": {"cell": {"a": 10.64, "b": 10.485, "c": 9.71, "beta": 103.21}, "sites": [["Ba", "4c", 0.25, 0.25, 0], ["Fe", "4a", 0, 0, 0], ["Fe", "4e", 0, 0.4506, 0.25], ["P", "8f", 0.0596, 0.3096, 0.5571], ["P", "8f", 0.2194, 0.0436, 0.2992], ["O", "8f", 0.0217, 0.1739, 0.5848], ["O", "8f", 0.0336, 0.4014, 0.8941], ["O", "8f", 0.0654, 0.3304, 0.4051], ["O", "8f", 0.1261, 0.0821, 0.1631], ["O", "8f", 0.1556, 0.0078, 0.4176], ["O", "8f", 0.1821, 0.4421, 0.2146], ["O", "8f", 0.1999, 0.3262, 0.6589]], "relaxed_in": "r²SCAN+U (U = 2.5 eV on Fe)", "starting_structure": "a measured one from the Crystallography Open Database"}, "values": {"magnetic_order": "ferrimagnetic", "kind_of_order_is_decided_in_this_method": true, "net_moment_μB_per_formula_unit": 0.0, "site_moments_μB": {"Fe1": 4.1, "Fe2": -4.06, "O1": 0.06, "O2": -0.05, "O3": -0.08, "O4": 0.06, "O5": 0.06, "O6": -0.06}, "list_of_orders": [{"order": "the ground state's order (spins opposed in none of the Fe1–Fe1 pairs at 4.86 Å, none of the Fe2–Fe2 pairs at 4.96 Å, all of the Fe1–Fe2 pairs at 5.31 Å and all at 5.34 Å)", "energy_meV_per_magnetic_atom": -8.9}, {"order": "spins opposed in all of the Fe1–Fe1 pairs at 4.86 Å, all of the Fe2–Fe2 pairs at 4.96 Å, half of the Fe1–Fe2 pairs at 5.31 Å and none at 5.34 Å", "energy_meV_per_magnetic_atom": -8.6}, {"order": "spins opposed in none of the Fe1–Fe1 pairs at 4.86 Å, all of the Fe2–Fe2 pairs at 4.96 Å, none of the Fe1–Fe2 pairs at 5.31 Å and half at 5.34 Å", "energy_meV_per_magnetic_atom": -6.7}, {"order": "parallel spins", "energy_meV_per_magnetic_atom": 0}]}, "ground_state": {"method": "r²SCAN+U", "program": "dft", "energy_above_hull_meV_per_atom": 8}, "notes_on_the_results": {"notes": ["By their coarse meshes of k-points, the list's energies can be several meV off.", "The crystal lies 8 meV per atom above another structure of this formula, a measured one (COD 1562446) in space group P-1.", "Its opposed Fe moments are equal, as in an antiferromagnet, and it counts as ferrimagnetic only because no symmetry relates their sites. Spins are parallel out to 4.96 Å, and opposed in all of the Fe1–Fe2 pairs at 5.31 Å and in all at 5.34 Å.", "This is the lowest state found from 12 collinear starts. The list's distances and energies, per Fe, are from rougher runs with fewer k-points, on the structure relaxed from parallel spins. With the full k-points, and relaxed only where that promised a gain, this state lies 8.9 meV per Fe below parallel spins. Relaxing this order promised next to no gain, so its structure is the one to which the parallel start relaxed. The list leaves out further states, from −6.3 up."]}}